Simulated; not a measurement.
{"formula": "Cs2Zn(CO3)2", "space_group": "R-3m", "property": "band gap", "method": {"name": "HSE06, without phonons or spin–orbit coupling, but for the values that name the coupling", "program": "dft", "known_error": "In our tests on crystals other than halides to which it gave 4 to 6 eV, HSE06 missed 14 measured band gaps by 0.4 eV on average, nearly always too narrow, and 28 edges of absorption by as much, either way."}, "caution": "The crystal's structure or ground state is in some doubt; see the notes after the results.", "structure": {"cell": {"a": 5.273, "c": 20.333}, "sites": [["Cs", "6c", 0, 0, 0.2138], ["Zn", "3a", 0, 0, 0], ["C", "6c", 0, 0, 0.39], ["O", "18h", 0.1415, 0.8585, 0.6079]], "relaxed_in": "r²SCAN+rVV10", "starting_structure": "a calculated one from the Alexandria database"}, "values": {"band_gap_eV": 5.24, "gap_type": "direct", "valence_top_at": "Γ", "conduction_bottom_at": "Γ", "least_direct_gap_eV": 5.24, "band_gap_with_spin_orbit_eV": 5.24}, "ground_state": {"method": "r²SCAN+rVV10", "program": "dft", "energy_above_hull_meV_per_atom": 75, "band_gap_eV": 3.85, "magnetic_order": "none"}, "notes_on_the_results": {"notes": ["Spin–orbit coupling doesn't change the gap in r²SCAN on this structure, and so is taken not to change HSE06's.", "The remaining notes are on the crystal's structure and ground state.", "The crystal's strongest bonds, judged by their lengths, formed layers before its relaxation, and now form a three-dimensional network."]}, "run_times": {"this_property": ["HSE06 single point with band energies (11 atoms, 36 k-points, bands at 2 k-points): 7 s on 16 vCPUs (Intel Xeon).", "r²SCAN single point, 2 runs (11 atoms): 7 s (108 k-points) and 10 s (245 k-points) on 4 vCPUs (Intel Xeon).", "r²SCAN single point with band energies, 2 runs (11 atoms, 108 k-points): 6 s (bands at 3 k-points) and 11 s (bands at 50 k-points) on 4 vCPUs (Intel Xeon).", "r²SCAN+SOC single point with band energies (11 atoms, 108 k-points, with a search for the band edges over many further k-points): 7 s on 16 vCPUs (Intel Xeon).", "Together these used 6.0 vCPU-minutes.", "Of these, the runs added for a study of the band edges with spin–orbit coupling (methods run: r²SCAN, r²SCAN+SOC) used 4.1 vCPU-minutes.", "A calculation may also rest on runs that weren't added for it."]}}